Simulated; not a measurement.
{"molecule": "AlCl3(NMe3)", "what": "The cross section and rate for the ionisation of trichloro(trimethylamine)aluminium by electrons, with its polarisability, in the gas", "formula": "C3H9AlCl3N", "ligands": {"NMe3": "trimethylamine"}, "about": "Each species is calculated as one molecule in vacuum, in its lowest form found. Molecules are chosen to fill series, and some have never been made.", "series": ["The ions of MCl3(NMe3), in the gas", "The ions of Al(NMe3)X3, in the gas", "The ions of AlCl3L (L neutral), in the gas", "The ions of AlClₙ(NMe3), in the gas"], "method": {"structure": "The lowest form found of the neutral, a singlet, from starts that the learned potential OrbMol-v2 proposed. It was relaxed in ωB97X-D3(BJ), in PySCF.", "cross_section": "The binary-encounter-Bethe (BEB) model of Kim and Rudd (Phys. Rev. A 50, 3954), a formula with no fitted constant, on the binding and kinetic energies of Hartree–Fock orbitals from PySCF 2.15.1. Those are in def2-TZVP. The level with the largest share (95%) of the orbital that ωB97X-D3(BJ)'s ion lacks is moved to ωB97M-V's vertical ionisation energy, as is any that lies above that, and the others keep Hartree–Fock's energies, which are often too deep. The rates depend strongly on those levels, so they're rougher than the peak. It's the total over all the ions that a collision gives, but leaves out excitation followed by autoionisation. Orbitals of like energies are listed together. Atoms beyond Ne have that basis uncontracted, and SBKJC core potentials, after Huo and Kim (Chem. Phys. Lett. 319, 576). Ionisation from those cores is left out.", "on_G₀W₀'s_levels": "The same sum, on ωB97X-D3(BJ)'s orbitals in that basis, with their binding energies from PySCF's G₀W₀ (density-fitted, by analytic continuation), and with no level moved. Each estimates a band of the photoelectron spectrum, without spin–orbit coupling, though beyond about 20 eV a real band often breaks up into satellites. Levels that DFT puts deeper than 40 eV only keep DFT's energies, and are marked so. A level's make-up is Löwdin's, in the free atoms' orbitals.", "dipole_and_polarisability": "ωB97M-V without its VV10 term, in PySCF, with all electrons in x2c-TZVPPall and diffuse functions. The polarisability is the electronic part alone, from the dipole in small static fields."}, "checks_against_measurements": ["On 13 measured peak cross sections of main-group molecules (etchants, CO2 and halides of Si, Ga, Ge and Sn), BEB on Hartree–Fock's levels is off by a mean of 1.54 Å² (20.6%), and it misses the limits that were set beforehand (20% in values, 50% in their differences, and 85% of those with the right sign). Its mean signed error is -9.8%, and its largest is 3.71 Å². Its differences between related molecules are 38% off, and 10 of the 11 that are clearly not zero have the right sign. On those 13, BEB on G₀W₀'s levels is off by 22.7%, and misses the limits too. On 7 more (alcohols, oxides of nitrogen and C2H2), which are too few to judge, the two are off by 12.5% and 20.6%, or 16.1% and 19.5% with a rough value for SiMe4.", "The rates, and the cross sections away from the peak, aren't checked.", "On 240 measured photoelectron bands up to 20 eV, of 50 small closed-shell molecules with no metal (matched in order), G₀W₀ is off by a mean of 0.24 eV (1.6%) and at most 1.0 eV, which passes the limit of 3% that was set beforehand. On 58 measured first bands of closed shells, many with heavy atoms, G₀W₀ is off by a mean of 0.15 eV (1.3%) and at most 0.5 eV, which passes the limit of 3% that was set beforehand. Radicals' aren't checked.", "On 16 measured polarisabilities (of hydrides, halides, three metallocenes and OsO4), ωB97M-V is off by a mean of 0.31 Å³ (3.6%), which passes the limit of 6% that was set beforehand, as do its trends. It had no case like this one, so this counts as unchecked."], "vertical_ionisation_energy_eV": {"ωB97M-V": 10.75, "PBE0-D3(BJ)": 10.25, "r²SCAN-D4": 9.98, "B2GP-PLYP-D3(BJ)": 10.61, "CCSD(T)": 10.93}, "Hartree–Fock_orbitals_[binding_eV,kinetic_eV,electrons]": [[11.6, 24.2, 2, "moved to the ionisation energy"], [12.0, 23.7, 4], [12.4, 22.7, 4], [12.4, 26.4, 2], [13.5, 33.4, 2], [13.7, 22.1, 4], [15.2, 35.1, 4], [15.5, 29.6, 2], [15.6, 20.2, 2], [16.5, 27.7, 4], [18.7, 31.3, 4], [19.9, 27.3, 2], [23.8, 38.2, 2], [27.4, 36.7, 4], [28.9, 14.4, 6], [35.5, 46.3, 2], [307.4, 435.9, 6], [426.0, 601.9, 2]], "BEB_cross_section_Å²": {"12 eV": 0.164, "15 eV": 2.17, "20 eV": 6.97, "30 eV": 14.0, "50 eV": 20.0, "70 eV": 21.2, "100 eV": 20.6, "200 eV": 16.1, "500 eV": 9.36, "1000 eV": 5.64}, "its_peak": {"eV": 74, "Å²": 21.2}, "BEB_rate_coefficient_for_Maxwellian_electrons_m³_per_s": {"kT = 2 eV": {"value": 3e-16, "with_the_methods'_highest_and_lowest_ionisation_energies": [2.9e-16, 3.5e-16]}, "kT = 3 eV": {"value": 3.1e-15, "with_the_methods'_highest_and_lowest_ionisation_energies": [3e-15, 3.4e-15]}, "kT = 5 eV": {"value": 2.4e-14, "with_the_methods'_highest_and_lowest_ionisation_energies": [2.4e-14, 2.5e-14]}, "kT = 10 eV": {"value": 1.4e-13, "with_the_methods'_highest_and_lowest_ionisation_energies": [1.4e-13, 1.4e-13]}}, "on_G₀W₀'s_levels": {"G₀W₀_levels_[binding_eV,kinetic_eV,electrons,make-up]": [[11.0, 24.5, 2, "99% Cl 3p"], [11.4, 24.0, 4, "97% Cl 3p"], [11.6, 28.2, 2, "75% Cl 3p"], [11.7, 22.8, 4, "97% Cl 3p"], [12.5, 33.0, 2, "30% N 2p, 27% Cl 3p"], [12.9, 22.2, 4, "87% Cl 3p"], [14.4, 35.2, 4, "50% C 2p, 29% H 1s"], [14.6, 30.3, 2, "58% C 2p, 40% H 1s"], [14.7, 19.9, 2, "62% Cl 3p"], [15.6, 28.2, 4, "60% C 2p, 33% H 1s"], [17.4, 32.4, 4, "48% C 2p, 23% N 2p"], [18.2, 27.2, 2, "40% C 2p, 30% N 2p"], [21.5, 39.1, 2, "35% H 1s, 25% C 2s"], [24.3, 15.3, 4, "82% Cl 3s"], [24.3, 37.5, 4, "45% C 2s, 28% H 1s"], [24.6, 13.5, 2, "83% Cl 3s"], [30.4, 47.0, 2, "45% N 2s, 23% C 2s"], [281.3, 435.5, 6, "99% C 1s", "DFT's"], [394.8, 601.4, 2, "100% N 1s", "DFT's"]], "BEB_cross_section_Å²": {"12 eV": 0.354, "15 eV": 3.0, "20 eV": 8.54, "30 eV": 16.4, "50 eV": 22.6, "70 eV": 23.7, "100 eV": 22.8, "200 eV": 17.7, "500 eV": 10.2, "1000 eV": 6.12}, "its_peak": {"eV": 70, "Å²": 23.7}, "BEB_rate_coefficient_for_Maxwellian_electrons_m³_per_s": {"kT = 2 eV": 4.1e-16, "kT = 3 eV": 4e-15, "kT = 5 eV": 2.9e-14, "kT = 10 eV": 1.6e-13}, "agreement": "Its first level, at 11.02 eV, is 2% above ωB97M-V's vertical ionisation energy without its spin–orbit shift. Its peak is 12% above that on Hartree–Fock's levels, and its rate at kT = 3 eV is 30% above theirs."}, "in_ωB97M-V": {"dipole_moment_D": 6.66, "mean_polarisability_Å³": 16.1}, "atoms_in_ωB97X-D3(BJ)_Å": "Al 0.000 0.000 0.000; Cl 1.657 -0.231 -1.295; Cl -1.038 -1.792 0.433; Cl 0.352 1.244 1.675; C -1.654 0.270 -2.307; N -1.302 1.044 -1.091; C -0.687 2.336 -1.481; C -2.523 1.294 -0.286; H -2.098 -0.688 -2.009; H -0.743 0.077 -2.888; H -2.372 0.841 -2.918; H -1.401 2.923 -2.082; H 0.220 2.142 -2.067; H -0.416 2.895 -0.576; H -2.963 0.333 0.010; H -3.251 1.869 -0.881; H -2.252 1.857 0.615", "run_times": ["ωB97X-D3(BJ) relaxations of a neutral species, with its vibrations, and its single points in four functionals and with spin–orbit coupling, and its ions at that structure, its Hartree–Fock orbitals and its dipole in small fields, in PySCF (17 atoms): 801 s on 8 vCPUs (AMD EPYC).", "ωB97X-D3(BJ) single points of a neutral and its cation, with the neutral's Hartree–Fock orbitals and G0W0 levels, in PySCF (17 atoms): 214 s on 8 vCPUs (AMD EPYC)."]}